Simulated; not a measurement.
{"formula": "Ba3Ir2Sn4", "space_group": "C2/m", "property": "Bader charges", "method": {"name": "r²SCAN, with Bader's analysis of the density", "program": "our DFT code", "known_error": "In our tests on over 100 crystals, our DFT code's and VASP's mean charges of an element differed by 0.01 e in the median, and by about 0.3 e at most, in perchlorates, where our DFT code's match a calculation with all the electrons."}, "notes": ["Sites are numbered by element in the order of the structure's list, and are given only where an element's atoms differ by 0.05 e or more.", "A Bader charge is not an oxidation state: in a salt it's usually smaller, and in an alloy it also counts how the atoms share the space.", "Our own script averages the atoms' charges, and gives any maximum of the density on a bond between two like atoms of a non-metal or metalloid to those atoms.", "Electrons between the atoms, as in an electride, count as an atom's unless the density has a maximum there.", "The values leave out spin–orbit coupling."], "structure": {"cell": {"a": 12.879, "b": 4.735, "c": 9.12, "beta": 102.38}, "sites": [["Ba", "2a", 0, 0, 0], ["Ba", "4i", 0.3969, 0, 0.3103], ["Ir", "4i", 0.2834, 0, 0.6255], ["Sn", "4i", 0.1275, 0, 0.3869], ["Sn", "4i", 0.2876, 0, 0.9168]], "relaxed_in": "r²SCAN", "starting_structure": "a calculated one from the Alexandria database"}, "values": {"mean_charges_e": {"Ba": 1.21, "Ir": -1.21, "Sn": -0.3}, "charges_of_unlike_sites_e": {"Ba1": 1.16, "Ba2": 1.23, "Sn1": -0.04, "Sn2": -0.56}, "mean_basin_volumes_Å3": {"Ba": 29.0, "Ir": 27.6, "Sn": 32.4}}, "ground_state": {"method": "r²SCAN", "program": "our DFT code", "energy_above_hull_meV_per_atom": 56, "magnetic_order": "none"}, "run_times": {"this_property": ["Our DFT code, r²SCAN single point with Bader charges (9 atoms, 384 k-points): 17 s on 16 vCPUs (AMD EPYC)."]}}